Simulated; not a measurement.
{"series": "Bi on Zn in ZnO", "what_changes": "the dopant's concentration, and with it the shape of its ordered array", "about": "These values are gathered from the members' own records, and the series may have further members that aren't given here. A pair of members is compared in the methods that have both. The methods disagree on it if two put it in opposite orders, each by more than any stated margin, and it's otherwise too close to tell if one is within that margin. Signs are counted likewise. A percentage is null where the mean size is within the margin. Agreement between methods doesn't show that they're right.", "quantities": [{"quantity": "free electrons for each dopant, with holes negative", "methods_and_checks": ["Plane-wave PAW calculations in VASP 6.6.1 (our patched build) of ordered supercells with the undoped lattice, on r²SCAN's structures (with rVV10 in a layered host), with no spin–orbit coupling. Our own script unfolds their bands onto the host's."], "members": [{"member": "1.39% of the Zn sites (5.9×10²⁰ cm⁻³)", "r²SCAN": 1.0, "TASK": 1.0, "LAK": 1.0}, {"member": "2.78% of the Zn sites (1.2×10²¹ cm⁻³)", "HSE06": 1.0, "r²SCAN": 1.0, "TASK": 1.0, "LAK": 1.0}, {"member": "6.25% of the Zn sites (2.6×10²¹ cm⁻³)", "note": "In HSE06, r²SCAN and LAK its effect on the Fermi level is uncertain. In HSE06, r²SCAN and LAK it mixes so much with the band that its mass is rough.", "HSE06": 1.0, "r²SCAN": 1.0, "TASK": 1.0, "LAK": 1.0}], "agreement": {"margin": 0.15, "all methods": {"on_each_member's_sign": {"agree": 3, "disagree": 0}, "on_each_pair's_order": {"agree": 0, "disagree": 0, "too_close_to_tell": 3}}, "TASK against r²SCAN": {"on_each_member's_sign": {"agree": 3, "disagree": 0}, "on_each_pair's_order": {"agree": 0, "disagree": 0, "too_close_to_tell": 3}, "mean_difference": 0.0, "mean_absolute_difference_as_percent_of_the_mean_size": 0.0, "mean_absolute_difference_in_changes_between_members_as_percent_of_their_mean_size": null}, "LAK against r²SCAN": {"on_each_member's_sign": {"agree": 3, "disagree": 0}, "on_each_pair's_order": {"agree": 0, "disagree": 0, "too_close_to_tell": 3}, "mean_difference": 0.0, "mean_absolute_difference_as_percent_of_the_mean_size": 0.0, "mean_absolute_difference_in_changes_between_members_as_percent_of_their_mean_size": null}, "HSE06 against r²SCAN": {"on_each_member's_sign": {"agree": 2, "disagree": 0}, "on_each_pair's_order": {"agree": 0, "disagree": 0, "too_close_to_tell": 1}, "mean_difference": 0.0, "mean_absolute_difference_as_percent_of_the_mean_size": 0.0, "mean_absolute_difference_in_changes_between_members_as_percent_of_their_mean_size": null}}}, {"quantity": "the change in the gap between the host's band edges, at the undoped lattice, in eV", "methods_and_checks": ["Plane-wave PAW calculations in VASP 6.6.1 (our patched build) of ordered supercells with the undoped lattice, on r²SCAN's structures (with rVV10 in a layered host), with no spin–orbit coupling. Our own script unfolds their bands onto the host's. None of these functionals has the carriers' dynamical screening, which narrows a real doped crystal's gap, and only the hybrid has part of their exchange. The gap's narrowing by carriers missed our check: for Si in β-Ga₂O₃ and Zn in GaAs, HSE06 gave only about 12% of that inferred from measurements, and the meta-GGAs about 5%. For 11 isovalent dopants in tetrahedral hosts and In₂O₃, HSE06's change of gap, with the lattice free, always had the measured sign, and a median error of 0.02 eV, or 18% (15 to 34% in the meta-GGAs). It missed our check on the differences between one host's dopants. The array's shape matters. For 147 dopants in two shapes of cell, scaled to one concentration, r²SCAN's change of gap differed by a median of 0.012 eV (28% of it), and for one in ten by over 0.04 eV, or more than its own size. The edges are the host's own, at Γ and at Γ, and each is the mean of any states that the dopant splits, at one k-point of the cell. Its own states, a split-off one or another valley may lie further into the gap."], "members": [{"member": "1.39% of the Zn sites (5.9×10²⁰ cm⁻³)", "r²SCAN": 0.191, "TASK": 0.125, "LAK": 0.183}, {"member": "2.78% of the Zn sites (1.2×10²¹ cm⁻³)", "HSE06": 0.235, "r²SCAN": 0.36, "TASK": 0.238, "LAK": 0.345}, {"member": "6.25% of the Zn sites (2.6×10²¹ cm⁻³)", "note": "In HSE06, r²SCAN and LAK its effect on the Fermi level is uncertain. In HSE06, r²SCAN and LAK it mixes so much with the band that its mass is rough.", "HSE06": 0.445, "r²SCAN": 0.599, "TASK": 0.434, "LAK": 0.588}], "agreement": {"margin": 0.01, "all methods": {"on_each_member's_sign": {"agree": 3, "disagree": 0}, "on_each_pair's_order": {"agree": 3, "disagree": 0}}, "TASK against r²SCAN": {"on_each_member's_sign": {"agree": 3, "disagree": 0}, "on_each_pair's_order": {"agree": 3, "disagree": 0}, "mean_difference": -0.118, "mean_absolute_difference_as_percent_of_the_mean_size": 30.7, "mean_absolute_difference_in_changes_between_members_as_percent_of_their_mean_size": 24.3}, "LAK against r²SCAN": {"on_each_member's_sign": {"agree": 3, "disagree": 0}, "on_each_pair's_order": {"agree": 3, "disagree": 0}, "mean_difference": -0.0113, "mean_absolute_difference_as_percent_of_the_mean_size": 3.0, "mean_absolute_difference_in_changes_between_members_as_percent_of_their_mean_size": 1.7}, "HSE06 against r²SCAN": {"on_each_member's_sign": {"agree": 2, "disagree": 0}, "on_each_pair's_order": {"agree": 1, "disagree": 0}, "mean_difference": -0.139, "mean_absolute_difference_as_percent_of_the_mean_size": 29.1, "mean_absolute_difference_in_changes_between_members_as_percent_of_their_mean_size": 12.1}}}, {"quantity": "the change in the gap once the lattice is free, in eV", "methods_and_checks": ["Plane-wave PAW calculations in VASP 6.6.1 (our patched build) of ordered supercells with the undoped lattice, on r²SCAN's structures (with rVV10 in a layered host), with no spin–orbit coupling. Our own script unfolds their bands onto the host's. None of these functionals has the carriers' dynamical screening, which narrows a real doped crystal's gap, and only the hybrid has part of their exchange. The gap's narrowing by carriers missed our check: for Si in β-Ga₂O₃ and Zn in GaAs, HSE06 gave only about 12% of that inferred from measurements, and the meta-GGAs about 5%. For 11 isovalent dopants in tetrahedral hosts and In₂O₃, HSE06's change of gap, with the lattice free, always had the measured sign, and a median error of 0.02 eV, or 18% (15 to 34% in the meta-GGAs). It missed our check on the differences between one host's dopants. The array's shape matters. For 147 dopants in two shapes of cell, scaled to one concentration, r²SCAN's change of gap differed by a median of 0.012 eV (28% of it), and for one in ten by over 0.04 eV, or more than its own size. The edges are the host's own, at Γ and at Γ, and each is the mean of any states that the dopant splits, at one k-point of the cell. Its own states, a split-off one or another valley may lie further into the gap. To that is added the undoped host's change of gap, in r²SCAN, under the strain that would free the doped cell."], "members": [{"member": "1.39% of the Zn sites (5.9×10²⁰ cm⁻³)", "r²SCAN": 0.175, "TASK": 0.109, "LAK": 0.168}, {"member": "2.78% of the Zn sites (1.2×10²¹ cm⁻³)", "HSE06": 0.203, "r²SCAN": 0.329, "TASK": 0.206, "LAK": 0.314}, {"member": "6.25% of the Zn sites (2.6×10²¹ cm⁻³)", "note": "In HSE06, r²SCAN and LAK its effect on the Fermi level is uncertain. In HSE06, r²SCAN and LAK it mixes so much with the band that its mass is rough.", "HSE06": 0.371, "r²SCAN": 0.525, "TASK": 0.36, "LAK": 0.514}], "agreement": {"margin": 0.01, "all methods": {"on_each_member's_sign": {"agree": 3, "disagree": 0}, "on_each_pair's_order": {"agree": 3, "disagree": 0}}, "TASK against r²SCAN": {"on_each_member's_sign": {"agree": 3, "disagree": 0}, "on_each_pair's_order": {"agree": 3, "disagree": 0}, "mean_difference": -0.118, "mean_absolute_difference_as_percent_of_the_mean_size": 34.4, "mean_absolute_difference_in_changes_between_members_as_percent_of_their_mean_size": 28.3}, "LAK against r²SCAN": {"on_each_member's_sign": {"agree": 3, "disagree": 0}, "on_each_pair's_order": {"agree": 3, "disagree": 0}, "mean_difference": -0.011, "mean_absolute_difference_as_percent_of_the_mean_size": 3.2, "mean_absolute_difference_in_changes_between_members_as_percent_of_their_mean_size": 2.3}, "HSE06 against r²SCAN": {"on_each_member's_sign": {"agree": 2, "disagree": 0}, "on_each_pair's_order": {"agree": 1, "disagree": 0}, "mean_difference": -0.14, "mean_absolute_difference_as_percent_of_the_mean_size": 32.8, "mean_absolute_difference_in_changes_between_members_as_percent_of_their_mean_size": 14.3}}}, {"quantity": "the Fermi level's depth into the conduction band, in eV", "methods_and_checks": ["Plane-wave PAW calculations in VASP 6.6.1 (our patched build) of ordered supercells with the undoped lattice, on r²SCAN's structures (with rVV10 in a layered host), with no spin–orbit coupling. Our own script unfolds their bands onto the host's. The rise of the absorption edge, or of the Fermi level over the valence edge, missed our check: for 10 donors in oxides and GaN, HSE06's was always above the measured one, by a median of 0.24 eV, or 82%, and the meta-GGAs' by 0.23 to 0.29 eV. It had the right order in 39 of the 41 pairs of one lab's samples that differ by over 0.05 eV. Between two shapes of cell, for 120 donors and acceptors in r²SCAN, the dopant's effect on the Fermi level differed by a median of 0.006 eV (2% of its depth), and for one in ten by over 0.04 eV (9%). Its effect on the mass differed by under 4% of the mass for nine in ten."], "members": [{"member": "1.39% of the Zn sites (5.9×10²⁰ cm⁻³)", "r²SCAN": 0.738, "TASK": 0.694, "LAK": 0.717}, {"member": "2.78% of the Zn sites (1.2×10²¹ cm⁻³)", "HSE06": 0.924, "r²SCAN": 0.907, "TASK": 0.889, "LAK": 0.894}, {"member": "6.25% of the Zn sites (2.6×10²¹ cm⁻³)", "note": "In HSE06, r²SCAN and LAK its effect on the Fermi level is uncertain. In HSE06, r²SCAN and LAK it mixes so much with the band that its mass is rough.", "HSE06": 1.044, "r²SCAN": 1.014, "LAK": 0.989}], "agreement": {"margin": 0.03, "all methods": {"on_each_member's_sign": {"agree": 3, "disagree": 0}, "on_each_pair's_order": {"agree": 3, "disagree": 0}}, "LAK against r²SCAN": {"on_each_member's_sign": {"agree": 3, "disagree": 0}, "on_each_pair's_order": {"agree": 3, "disagree": 0}, "mean_difference": -0.0197, "mean_absolute_difference_as_percent_of_the_mean_size": 2.2, "mean_absolute_difference_in_changes_between_members_as_percent_of_their_mean_size": 4.3}, "TASK against r²SCAN": {"on_each_member's_sign": {"agree": 2, "disagree": 0}, "on_each_pair's_order": {"agree": 1, "disagree": 0}, "mean_difference": -0.031, "mean_absolute_difference_as_percent_of_the_mean_size": 3.8, "mean_absolute_difference_in_changes_between_members_as_percent_of_their_mean_size": 15.4}, "HSE06 against r²SCAN": {"on_each_member's_sign": {"agree": 2, "disagree": 0}, "on_each_pair's_order": {"agree": 1, "disagree": 0}, "mean_difference": 0.0235, "mean_absolute_difference_as_percent_of_the_mean_size": 2.4, "mean_absolute_difference_in_changes_between_members_as_percent_of_their_mean_size": 12.1}}}, {"quantity": "the electrons' optical mass, in free electron masses", "methods_and_checks": ["Plane-wave PAW calculations in VASP 6.6.1 (our patched build) of ordered supercells with the undoped lattice, on r²SCAN's structures (with rVV10 in a layered host), with no spin–orbit coupling. Our own script unfolds their bands onto the host's. The masses missed our check against measured plasma energies: for 10 pairs of host and dopant, HSE06's median error was 32%, and the meta-GGAs' 19 to 34%. In HSE06, Mo in In₂O₃ got no mass, and counts as a miss. P in Ge was within 1%, Sn in In₂O₃ about 10% too light, C in GaAs 45% too heavy, and Nb in SrTiO₃ 65% too light. Two labs' masses for Al in ZnO themselves differ by a factor of 1.8. Between two shapes of cell, for 120 donors and acceptors in r²SCAN, the dopant's effect on the Fermi level differed by a median of 0.006 eV (2% of its depth), and for one in ten by over 0.04 eV (9%). Its effect on the mass differed by under 4% of the mass for nine in ten."], "members": [{"member": "1.39% of the Zn sites (5.9×10²⁰ cm⁻³)", "r²SCAN": 0.419, "TASK": 0.423, "LAK": 0.423}, {"member": "2.78% of the Zn sites (1.2×10²¹ cm⁻³)", "HSE06": 0.486, "r²SCAN": 0.515, "TASK": 0.514, "LAK": 0.518}, {"member": "6.25% of the Zn sites (2.6×10²¹ cm⁻³)", "note": "In HSE06, r²SCAN and LAK its effect on the Fermi level is uncertain. In HSE06, r²SCAN and LAK it mixes so much with the band that its mass is rough.", "HSE06": 0.681, "r²SCAN": 0.736, "LAK": 0.749}], "agreement": {"margin": 0.05, "all methods": {"on_each_member's_sign": {"agree": 3, "disagree": 0}, "on_each_pair's_order": {"agree": 3, "disagree": 0}}, "LAK against r²SCAN": {"on_each_member's_sign": {"agree": 3, "disagree": 0}, "on_each_pair's_order": {"agree": 3, "disagree": 0}, "mean_difference": 0.00667, "mean_absolute_difference_as_percent_of_the_mean_size": 1.2, "mean_absolute_difference_in_changes_between_members_as_percent_of_their_mean_size": 3.2}, "TASK against r²SCAN": {"on_each_member's_sign": {"agree": 2, "disagree": 0}, "on_each_pair's_order": {"agree": 1, "disagree": 0}, "mean_difference": 0.0015, "mean_absolute_difference_as_percent_of_the_mean_size": 0.5, "mean_absolute_difference_in_changes_between_members_as_percent_of_their_mean_size": 5.2}, "HSE06 against r²SCAN": {"on_each_member's_sign": {"agree": 2, "disagree": 0}, "on_each_pair's_order": {"agree": 1, "disagree": 0}, "mean_difference": -0.042, "mean_absolute_difference_as_percent_of_the_mean_size": 6.7, "mean_absolute_difference_in_changes_between_members_as_percent_of_their_mean_size": 11.8}}}, {"quantity": "the electrons' optical mass over that of the undoped host's rigid bands with as many, less one, in %", "methods_and_checks": ["Plane-wave PAW calculations in VASP 6.6.1 (our patched build) of ordered supercells with the undoped lattice, on r²SCAN's structures (with rVV10 in a layered host), with no spin–orbit coupling. Our own script unfolds their bands onto the host's. Between two shapes of cell, for 120 donors and acceptors in r²SCAN, the dopant's effect on the Fermi level differed by a median of 0.006 eV (2% of its depth), and for one in ten by over 0.04 eV (9%). Its effect on the mass differed by under 4% of the mass for nine in ten."], "members": [{"member": "1.39% of the Zn sites (5.9×10²⁰ cm⁻³)", "r²SCAN": 6.0, "TASK": 6.0, "LAK": 6.0}, {"member": "2.78% of the Zn sites (1.2×10²¹ cm⁻³)", "HSE06": 9.0, "r²SCAN": 10.0, "TASK": 12.0, "LAK": 10.0}, {"member": "6.25% of the Zn sites (2.6×10²¹ cm⁻³)", "note": "In HSE06, r²SCAN and LAK its effect on the Fermi level is uncertain. In HSE06, r²SCAN and LAK it mixes so much with the band that its mass is rough.", "HSE06": 24.0, "r²SCAN": 26.0, "LAK": 29.0}], "agreement": {"margin": 8.0, "all methods": {"on_each_member's_sign": {"agree": 2, "disagree": 0, "too_close_to_tell": 1}, "on_each_pair's_order": {"agree": 2, "disagree": 0, "too_close_to_tell": 1}}, "LAK against r²SCAN": {"on_each_member's_sign": {"agree": 2, "disagree": 0, "too_close_to_tell": 1}, "on_each_pair's_order": {"agree": 2, "disagree": 0, "too_close_to_tell": 1}, "mean_difference": 1.0, "mean_absolute_difference_as_percent_of_the_mean_size": 7.1, "mean_absolute_difference_in_changes_between_members_as_percent_of_their_mean_size": 15.0}, "TASK against r²SCAN": {"on_each_member's_sign": {"agree": 1, "disagree": 0, "too_close_to_tell": 1}, "on_each_pair's_order": {"agree": 0, "disagree": 0, "too_close_to_tell": 1}, "mean_difference": 1.0, "mean_absolute_difference_as_percent_of_the_mean_size": null, "mean_absolute_difference_in_changes_between_members_as_percent_of_their_mean_size": null}, "HSE06 against r²SCAN": {"on_each_member's_sign": {"agree": 2, "disagree": 0}, "on_each_pair's_order": {"agree": 1, "disagree": 0}, "mean_difference": -1.5, "mean_absolute_difference_as_percent_of_the_mean_size": 8.3, "mean_absolute_difference_in_changes_between_members_as_percent_of_their_mean_size": 6.2}}}, {"quantity": "the rise of the vertical absorption edge with electrons, at the undoped lattice, in eV", "methods_and_checks": ["Plane-wave PAW calculations in VASP 6.6.1 (our patched build) of ordered supercells with the undoped lattice, on r²SCAN's structures (with rVV10 in a layered host), with no spin–orbit coupling. Our own script unfolds their bands onto the host's. None of these functionals has the carriers' dynamical screening, which narrows a real doped crystal's gap, and only the hybrid has part of their exchange. The rise of the absorption edge, or of the Fermi level over the valence edge, missed our check: for 10 donors in oxides and GaN, HSE06's was always above the measured one, by a median of 0.24 eV, or 82%, and the meta-GGAs' by 0.23 to 0.29 eV. It had the right order in 39 of the 41 pairs of one lab's samples that differ by over 0.05 eV."], "members": [{"member": "1.39% of the Zn sites (5.9×10²⁰ cm⁻³)", "r²SCAN": 1.015, "TASK": 0.908, "LAK": 0.986}, {"member": "2.78% of the Zn sites (1.2×10²¹ cm⁻³)", "HSE06": 1.3, "r²SCAN": 1.401, "TASK": 1.265, "LAK": 1.373}, {"member": "6.25% of the Zn sites (2.6×10²¹ cm⁻³)", "note": "In HSE06, r²SCAN and LAK its effect on the Fermi level is uncertain. In HSE06, r²SCAN and LAK it mixes so much with the band that its mass is rough.", "HSE06": 1.724, "r²SCAN": 1.838, "LAK": 1.801}], "agreement": {"margin": 0.03, "all methods": {"on_each_member's_sign": {"agree": 3, "disagree": 0}, "on_each_pair's_order": {"agree": 3, "disagree": 0}}, "LAK against r²SCAN": {"on_each_member's_sign": {"agree": 3, "disagree": 0}, "on_each_pair's_order": {"agree": 3, "disagree": 0}, "mean_difference": -0.0313, "mean_absolute_difference_as_percent_of_the_mean_size": 2.2, "mean_absolute_difference_in_changes_between_members_as_percent_of_their_mean_size": 1.1}, "TASK against r²SCAN": {"on_each_member's_sign": {"agree": 2, "disagree": 0}, "on_each_pair's_order": {"agree": 1, "disagree": 0}, "mean_difference": -0.121, "mean_absolute_difference_as_percent_of_the_mean_size": 10.1, "mean_absolute_difference_in_changes_between_members_as_percent_of_their_mean_size": 7.5}, "HSE06 against r²SCAN": {"on_each_member's_sign": {"agree": 2, "disagree": 0}, "on_each_pair's_order": {"agree": 1, "disagree": 0}, "mean_difference": -0.108, "mean_absolute_difference_as_percent_of_the_mean_size": 6.6, "mean_absolute_difference_in_changes_between_members_as_percent_of_their_mean_size": 3.0}}}, {"quantity": "the lattice's mean linear strain over the dopants' density, in Å³", "methods_and_checks": ["r²SCAN in VASP 6.6.1 (our patched build): the stress of an ordered supercell, relaxed at the undoped lattice, over the host's stiffness. Against measured lattices, for 17 dopants in Si, Ge, diamond, GaAs, GaSb and two oxides, the median error in the strain over the dopants' density was 0.25 Å³, or 9%, with every sign right, which passed our check. In those oxides, Nb's in SrTiO₃ was 1% too large, and Sn's in In₂O₃ 37% too small. It has no layered host."], "members": [{"member": "1.39% of the Zn sites (5.9×10²⁰ cm⁻³)", "r²SCAN": 5.37}, {"member": "2.78% of the Zn sites (1.2×10²¹ cm⁻³)", "r²SCAN": 5.44}, {"member": "6.25% of the Zn sites (2.6×10²¹ cm⁻³)", "note": "In HSE06, r²SCAN and LAK its effect on the Fermi level is uncertain. In HSE06, r²SCAN and LAK it mixes so much with the band that its mass is rough.", "r²SCAN": 5.41}]}]}